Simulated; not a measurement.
{"formula": "SrAu4Zn", "space_group": "C2/m", "property": "plasma frequency and Fermi velocity", "method": {"name": "r²SCAN", "program": "The DFT code and BoltzTraP2 26.3.1", "known_error": "In our tests on 28 metals, its plasma frequencies missed the measured ones by 13% in the median and were mostly too high, most of all in the magnets Fe and FeSn, at 1.7 and 2.6 times the measured."}, "notes": ["BoltzTraP2 interpolated the bands from 5356 irreducible k-points. The sums over the Fermi surface are at 300 K, without spin–orbit coupling. The plasma frequency is Drude's, unscreened. All electrons are taken to have one mean free path λ, which isn't calculated. Correlations that make electrons heavier are left out."], "values": {"plasma_frequency_eV": 4.29, "rms_fermi_velocity_1e5_m_per_s": 6.72, "resistivity_times_mean_free_path_1e-16_ohm_m2": 19.2, "lowest_plasma_frequency_eV": 4.02, "highest_plasma_frequency_eV": 4.63, "resistivity_times_mean_free_path_along_best_axis_1e-16_ohm_m2": 17.0, "resistivity_times_mean_free_path_along_worst_axis_1e-16_ohm_m2": 20.8}, "structure": {"cell": {"a": 10.39, "b": 7.192, "c": 7.179, "beta": 108.8}, "sites": [["Sr", "4i", 0.1751, 0, 0.7836], ["Au", "4g", 0, 0.3028, 0], ["Au", "4i", 0.1548, 0, 0.2129], ["Au", "8j", 0.1148, 0.2957, 0.4371], ["Zn", "4i", 0.4049, 0, 0.2473]], "relaxed_in": "r²SCAN", "starting_structure": "a calculated one from the Alexandria database"}, "ground_state": {"method": "r²SCAN", "program": "dft", "energy_above_hull_meV_per_atom": 52, "magnetic_order": "none"}, "notes_on_the_results": {"notes": ["The plasma frequency is 4.63 eV along c, 4.21 along b and 4.02 normal to the bc plane, with a root mean square of 4.29. On their own k-mesh, these sums have 0.33 states per eV and atom at the Fermi level.", "The resistivity times λ is 17.0 × 10⁻¹⁶ Ω m² at 4° from c, 20.4 along b and 20.8 at 4° from the normal to the bc plane, with a harmonic mean of 19.2."]}, "run_times": {"this_property": ["r²SCAN single point with band energies, 15 runs (12 atoms, 192 k-points): from 23 s (bands at 93 k-points) to 2.0 min (bands at 893 k-points) on 16 vCPUs (Intel Xeon), summing to 18 min.", "BoltzTraP2, band interpolation and Boltzmann transport, 4 runs (12 atoms, 4 bands): from 7 s (93 irreducible k-points) to 28 s (1,859 irreducible k-points) on 4 vCPUs (AMD EPYC), summing to 53 s.", "BoltzTraP2, band interpolation and Boltzmann transport (12 atoms, 4 bands, 5,356 irreducible k-points): 65 s on 32 vCPUs (Intel Xeon).", "Together these used 5.5 vCPU-hours."]}}